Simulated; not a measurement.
{"material": "amorphous Al₁O₀.₆N₀.₆ on monolayer WSe₂", "family": "amorphous insulators on monolayer channels", "design": {"channel": "WSe2", "host": "Al", "guest": null, "share": 0.3, "nitrogen": 0.5}, "what": "one periodic stack of amorphous Al₁O₀.₆N₀.₆ and monolayer WSe₂, with two interfaces", "formula": "Al74W12H8N46O46Se24", "method": "A stack is periodic, with one perfect trigonal prismatic sheet of 12 formula units between the two faces of a film of the insulator. The film was melted and quenched alone by the learned potential PET-MAD, with every mass set to 25 u, and four hydrogens on each face, which extra anions balance (two H₂O in an oxide). Restraints kept it within 21 Å, the anions apart, and each hydrogen on an anion near its face. That potential, with D3's dispersion, laid the sheet on the film and set the stack's height. Then r²SCAN+rVV10 relaxed its atoms for up to about eight steps at Γ, and r²SCAN at one other k-point lined up the sheet and the film's middle by the potentials at their atoms. The insulator's edges are medians over 6 cells of the glass alone, which PET-MAD quenched and r²SCAN relaxed. They are from PBE0 with 1/ε∞ of exact exchange, in one snapshot of PET-MAD's zero-point and 300 K vibrations. The sheet is cut from the 2H crystal, as r²SCAN+rVV10 relaxes that. Its edges are the free sheet's in HSE06, each moved as spin–orbit coupling moves r²SCAN's. The code is our DFT code, but for the crystal, the spin–orbit shifts and the glass's ε∞, which are VASP's.", "check_against_measurements": {"summary": "This method failed its check, against 20 barriers for holes by photoemission on MoS₂ and WS₂ of one or more layers. A change of insulator was 1.31 eV off (root mean square), where 0.5 was allowed and predicting no change gives 1.28. The values were 1.0 eV off, and the worst, one each of TiO₂ and ZnO, 2.5 eV. Three changes of channel on silica were 0.95 eV off, against 0.57. Six conduction edges by internal photoemission were from 0.4 eV too low to 1.4 eV too high. These figures are from before hydrogen was tethered to the anions in the melt. The channel's gap, which the barrier for electrons subtracts, is unchecked, as are the density, the permittivity and the bonds.", "properties": {}}, "caveats": ["The barriers rest on the dipoles of the film's faces, which the potential and the assumed amount of hydrogen set, and the standard errors leave that out. The potential feels no long-range field, and nothing keeps a film unpolarised. So a stack's barriers are for the film's middle, between faces whose own can differ by 2 eV. An insulator that is grown on a sheet may meet it quite differently, and its screening of the sheet's gap isn't included.", "A stack has a gap if r²SCAN gives it over 0.3 eV at its one k-point. The others are averaged in, and the mean is unsound if they are the majority.", "By our own rule, a cell is partly crystallised if its cations' strongest Bragg peak is over half a perfect crystal's. Glassy ones have 0.15 to 0.4 of it, and some lie between.", "The hybrid's gaps of these glasses can miss those of real films by about 2 eV either way. Silica's is 9.9 eV against a measured 8.9 (Afanas'ev and Stesmans, 2000).", "The quick quench leaves defects in some films, such as molecules of water, or silicon with under four anions."], "this_stack": {"electron_barrier_ev": 0.701, "hole_barrier_ev": 2.233, "r2scan_gap_at_one_k_point_ev": 2.262}, "mean_of_all_stacks": {"electron_barrier_ev": 1.141, "hole_barrier_ev": 1.794, "percent_with_a_gap": 100.0}, "partly_crystallised": false, "strongest_bragg_peak_of_the_cations": 0.2, "closest_pair_across_without_hydrogen": {"atoms": "Se–O", "angstrom": 3.02}, "hydrogens_on_no_anion": 0, "oxygens_with_two_or_more_hydrogens": 0, "quench_ps": 13.8, "structure_from_learned_potential": {"lattice_angstrom": [[11.424, 0.0, 0.0], [-5.712, 9.894, 0.0], [0.0, 0.0, 27.167]], "sites_fractional": [["W", 0.1591, 0.6777, 0.0684], ["Se", 0.8257, 0.3419, 0.0067], ["Se", 0.8279, 0.3436, 0.1295], ["W", 0.3267, 0.0105, 0.0694], ["Se", 0.9926, 0.6761, 0.007], ["Se", 0.9919, 0.6758, 0.1296], ["W", 0.16, 0.1762, 0.0682], ["Se", 0.8257, 0.8423, 0.007], ["Se", 0.8253, 0.8421, 0.1296], ["W", 0.3275, 0.5096, 0.0675], ["Se", 0.9927, 0.175, 0.0069], ["Se", 0.9929, 0.1759, 0.1289], ["W", 0.4926, 0.8427, 0.0691], ["Se", 0.1599, 0.5107, 0.0067], ["Se", 0.1614, 0.5113, 0.1275], ["W", 0.493, 0.3428, 0.0684], ["Se", 0.1604, 0.0091, 0.0076], ["Se", 0.1587, 0.0096, 0.1301], ["W", 0.659, 0.6756, 0.0682], ["Se", 0.3266, 0.3423, 0.0067], ["Se", 0.3261, 0.3434, 0.1293], ["W", 0.8258, 0.0087, 0.0684], ["Se", 0.4931, 0.6774, 0.0068], ["Se", 0.4925, 0.6751, 0.1298], ["W", 0.6602, 0.1763, 0.0688], ["Se", 0.3259, 0.8443, 0.0088], ["Se", 0.326, 0.8435, 0.1302], ["W", 0.8259, 0.509, 0.0682], ["Se", 0.4933, 0.1754, 0.0075], ["Se", 0.494, 0.1774, 0.1302], ["W", 0.9924, 0.8425, 0.0685], ["Se", 0.659, 0.5087, 0.0067], ["Se", 0.6595, 0.5095, 0.1295], ["W", 0.9926, 0.3424, 0.0676], ["Se", 0.6585, 0.0085, 0.0079], ["Se", 0.66, 0.0093, 0.1302], ["Al", 0.2107, 0.9459, 0.7047], ["O", 0.5506, 0.9657, 0.5615], ["O", 0.0205, 0.2168, 0.6414], ["N", 0.0957, 0.3824, 0.2302], ["N", 0.5128, 0.8621, 0.3859], ["O", 0.7367, 0.9854, 0.3181], ["Al", 0.4785, 0.9416, 0.7316], ["O", 0.6597, 0.5159, 0.7406], ["N", 0.2399, 0.127, 0.472], ["Al", 0.5258, 0.0097, 0.4999], ["Al", 0.0417, 0.1372, 0.8471], ["Al", 0.5003, 0.451, 0.7743], ["N", 0.7761, 0.2824, 0.8216], ["O", 0.7515, 0.5809, 0.3978], ["Al", 0.7847, 0.9345, 0.776], ["O", 0.5544, 0.1212, 0.745], ["N", 0.4944, 0.311, 0.4002], ["Al", 0.2238, 0.7859, 0.5268], ["Al", 0.3014, 0.8976, 0.8171], ["Al", 0.6859, 0.4844, 0.6756], ["Al", 0.4527, 0.1834, 0.3469], ["Al", 0.011, 0.8888, 0.8269], ["O", 0.1225, 0.0591, 0.8094], ["N", 0.8736, 0.0946, 0.5629], ["Al", 0.2496, 0.0681, 0.5374], ["Al", 0.7029, 0.0099, 0.5971], ["N", 0.1966, 0.304, 0.8231], ["N", 0.8899, 0.304, 0.7214], ["Al", 0.9487, 0.9278, 0.6959], ["N", 0.8514, 0.7775, 0.3113], ["Al", 0.4941, 0.5876, 0.2944], ["N", 0.0691, 0.6295, 0.5014], ["Al", 0.464, 0.4844, 0.614], ["N", 0.9392, 0.9106, 0.6262], ["Al", 0.6, 0.2157, 0.6088], ["Al", 0.0697, 0.9855, 0.4409], ["Al", 0.5955, 0.5556, 0.5046], ["Al", 0.4596, 0.4085, 0.3576], ["Al", 0.8627, 0.1371, 0.3378], ["N", 0.1597, 0.5052, 0.3215], ["Al", 0.7399, 0.8318, 0.3341], ["N", 0.9874, 0.7973, 0.4497], ["O", 0.417, 0.8721, 0.6752], ["Al", 0.2125, 0.3262, 0.6595], ["O", 0.3778, 0.3339, 0.6547], ["O", 0.5058, 0.5762, 0.4553], ["Al", 0.3461, 0.8102, 0.4174], ["O", 0.3949, 0.2669, 0.7543], ["Al", 0.9666, 0.205, 0.7085], ["O", 0.63, 0.5798, 0.6384], ["Al", 0.5003, 0.6832, 0.404], ["N", 0.3779, 0.0376, 0.388], ["Al", 0.0237, 0.8997, 0.3153], ["N", 0.3579, 0.8749, 0.4821], ["N", 0.4691, 0.4261, 0.5502], ["O", 0.033, 0.1907, 0.3186], ["O", 0.6813, 0.0121, 0.4765], ["N", 0.3058, 0.7389, 0.8106], ["Al", 0.1938, 0.4867, 0.3901], ["N", 0.603, 0.298, 0.6704], ["N", 0.0045, 0.4375, 0.5807], ["N", 0.1165, 0.7975, 0.6646], ["N", 0.4352, 0.1594, 0.574], ["Al", 0.8226, 0.1744, 0.8575], ["Al", 0.236, 0.5589, 0.2565], ["Al", 0.0408, 0.4471, 0.5105], ["Al", 0.1666, 0.1886, 0.3543], ["N", 0.7145, 0.8131, 0.403], ["Al", 0.7754, 0.3062, 0.6779], ["N", 0.0811, 0.4716, 0.8048], ["O", 0.872, 0.2804, 0.3093], ["N", 0.1929, 0.1689, 0.5813], ["Al", 0.5522, 0.3081, 0.5304], ["Al", 0.4596, 0.723, 0.7912], ["O", 0.7665, 0.6941, 0.5006], ["O", 0.6954, 0.0643, 0.8955], ["Al", 0.5443, 0.8891, 0.3188], ["Al", 0.9114, 0.2534, 0.5962], ["O", 0.3817, 0.837, 0.9106], ["O", 0.3299, 0.2577, 0.3278], ["Al", 0.9073, 0.3981, 0.7775], ["N", 0.1963, 0.6861, 0.2373], ["Al", 0.1746, 0.5378, 0.609], ["N", 0.9941, 0.9741, 0.8871], ["O", 0.9886, 0.2481, 0.8834], ["Al", 0.8673, 0.4914, 0.5909], ["Al", 0.5373, 0.9384, 0.8813], ["N", 0.1532, 0.2924, 0.7239], ["N", 0.7401, 0.1796, 0.6259], ["Al", 0.352, 0.6933, 0.8781], ["O", 0.5068, 0.4368, 0.838], ["Al", 0.2709, 0.8475, 0.2661], ["Al", 0.0607, 0.6624, 0.4352], ["N", 0.9572, 0.5999, 0.7578], ["Al", 0.6636, 0.4114, 0.423], ["O", 0.1195, 0.8125, 0.828], ["Al", 0.6829, 0.9599, 0.4152], ["N", 0.5355, 0.7812, 0.8539], ["Al", 0.1578, 0.2453, 0.4629], ["Al", 0.0099, 0.6096, 0.691], ["Al", 0.3556, 0.5679, 0.4837], ["Al", 0.8786, 0.316, 0.4244], ["N", 0.5967, 0.2427, 0.3061], ["Al", 0.0446, 0.3425, 0.2947], ["Al", 0.2074, 0.1904, 0.7653], ["O", 0.645, 0.4353, 0.4848], ["Al", 0.4846, 0.7879, 0.5772], ["Al", 0.4, 0.1497, 0.4395], ["O", 0.1562, 0.5936, 0.6692], ["Al", 0.3634, 0.4478, 0.849], ["Al", 0.6059, 0.1716, 0.8069], ["Al", 0.033, 0.8204, 0.608], ["O", 0.5827, 0.7588, 0.3015], ["Al", 0.802, 0.7327, 0.4355], ["O", 0.7006, 0.3636, 0.5703], ["O", 0.8794, 0.5253, 0.3212], ["O", 0.5983, 0.5149, 0.3124], ["O", 0.3771, 0.5438, 0.2497], ["Al", 0.1221, 0.4018, 0.8608], ["N", 0.1686, 0.7507, 0.3808], ["O", 0.8222, 0.7503, 0.6963], ["O", 0.5875, 0.8806, 0.7589], ["O", 0.8232, 0.1385, 0.3989], ["O", 0.4361, 0.9066, 0.2812], ["Al", 0.4697, 0.1997, 0.7132], ["O", 0.4273, 0.5442, 0.3576], ["N", 0.464, 0.0409, 0.8432], ["O", 0.5267, 0.168, 0.4847], ["Al", 0.8613, 0.1192, 0.4961], ["O", 0.2827, 0.7256, 0.5883], ["N", 0.1787, 0.916, 0.2945], ["Al", 0.2073, 0.4288, 0.7714], ["O", 0.1794, 0.3127, 0.4008], ["O", 0.7478, 0.3327, 0.3956], ["O", 0.8703, 0.0724, 0.8178], ["N", 0.6353, 0.8316, 0.6159], ["O", 0.9922, 0.0889, 0.4662], ["O", 0.443, 0.6647, 0.5343], ["N", 0.9007, 0.2921, 0.4874], ["O", 0.1154, 0.0222, 0.7186], ["N", 0.3975, 0.5425, 0.7753], ["Al", 0.7421, 0.7672, 0.6374], ["Al", 0.825, 0.6682, 0.7548], ["Al", 0.1128, 0.6507, 0.7998], ["Al", 0.0577, 0.5822, 0.3459], ["Al", 0.9611, 0.7307, 0.5149], ["N", 0.8517, 0.8146, 0.7915], ["Al", 0.7646, 0.3425, 0.3293], ["Al", 0.7763, 0.6039, 0.3308], ["N", 0.1368, 0.8823, 0.5503], ["N", 0.2827, 0.5169, 0.8893], ["N", 0.0231, 0.4837, 0.4056], ["O", 0.9118, 0.6621, 0.5771], ["O", 0.8739, 0.0227, 0.7193], ["Al", 0.218, 0.9267, 0.3618], ["Al", 0.2761, 0.356, 0.5549], ["N", 0.8517, 0.4975, 0.6586], ["N", 0.3189, 0.6299, 0.4274], ["Al", 0.0054, 0.0769, 0.5961], ["Al", 0.2609, 0.77, 0.6511], ["N", 0.201, 0.3982, 0.5026], ["O", 0.3106, 0.9339, 0.7524], ["O", 0.3391, 0.0853, 0.6729], ["Al", 0.3389, 0.1837, 0.6219], ["N", 0.0946, 0.009, 0.3723], ["N", 0.2822, 0.4621, 0.6121], ["H", 0.0258, 0.3821, 0.207], ["H", 0.1382, 0.3352, 0.2121], ["H", 0.1087, 0.655, 0.2184], ["H", 0.5818, 0.213, 0.2705], ["H", 0.4489, 0.084, 0.8739], ["H", 0.607, 0.7611, 0.8669], ["H", 0.0621, 0.9872, 0.9141], ["H", 0.9035, 0.9334, 0.9047]]}, "structure_after_r2scan": {"lattice_angstrom": [[11.424, 0.0, 0.0], [-5.712, 9.894, 0.0], [0.0, 0.0, 27.167]], "sites_fractional": [["W", 0.0955, 0.7, 0.0667], ["Se", 0.7611, 0.3643, 0.0049], ["Se", 0.7628, 0.3652, 0.1281], ["W", 0.2629, 0.0322, 0.0676], ["Se", 0.9287, 0.699, 0.0052], ["Se", 0.9283, 0.6982, 0.1285], ["W", 0.0953, 0.199, 0.0669], ["Se", 0.7614, 0.8646, 0.0055], ["Se", 0.7617, 0.8649, 0.1287], ["W", 0.263, 0.5316, 0.0665], ["Se", 0.9274, 0.1966, 0.0051], ["Se", 0.9275, 0.1979, 0.1279], ["W", 0.4274, 0.8641, 0.0676], ["Se", 0.0962, 0.5328, 0.0049], ["Se", 0.0945, 0.5318, 0.1266], ["W", 0.4295, 0.3649, 0.0667], ["Se", 0.0965, 0.0322, 0.0065], ["Se", 0.0952, 0.0322, 0.1287], ["W", 0.5952, 0.6979, 0.0674], ["Se", 0.2622, 0.3646, 0.005], ["Se", 0.2638, 0.3652, 0.1276], ["W", 0.761, 0.0309, 0.067], ["Se", 0.4297, 0.6988, 0.0059], ["Se", 0.4282, 0.6974, 0.129], ["W", 0.5955, 0.1982, 0.067], ["Se", 0.2625, 0.8663, 0.0057], ["Se", 0.2616, 0.8658, 0.129], ["W", 0.7622, 0.5316, 0.0667], ["Se", 0.4289, 0.1977, 0.0054], ["Se", 0.4299, 0.1992, 0.1287], ["W", 0.9282, 0.8647, 0.0672], ["Se", 0.5956, 0.5321, 0.0052], ["Se", 0.5958, 0.5312, 0.1285], ["W", 0.9278, 0.3642, 0.066], ["Se", 0.5934, 0.0301, 0.0061], ["Se", 0.5949, 0.0314, 0.1288], ["Al", 0.2231, 0.9417, 0.7054], ["O", 0.5652, 0.9612, 0.5616], ["O", 0.035, 0.2124, 0.6417], ["N", 0.1124, 0.3811, 0.2293], ["N", 0.5284, 0.8578, 0.3863], ["O", 0.7531, 0.9808, 0.3181], ["Al", 0.4896, 0.9373, 0.7325], ["O", 0.6713, 0.5109, 0.741], ["N", 0.2545, 0.1232, 0.4723], ["Al", 0.5396, 0.0047, 0.4998], ["Al", 0.0515, 0.1324, 0.8473], ["Al", 0.5127, 0.4467, 0.7751], ["N", 0.7868, 0.2776, 0.8228], ["O", 0.7674, 0.5758, 0.3983], ["Al", 0.7953, 0.9306, 0.7759], ["O", 0.5648, 0.116, 0.7468], ["N", 0.5092, 0.306, 0.4006], ["Al", 0.2372, 0.7815, 0.5267], ["Al", 0.3107, 0.8935, 0.8183], ["Al", 0.699, 0.479, 0.6757], ["Al", 0.4673, 0.1789, 0.3465], ["Al", 0.0205, 0.8839, 0.8267], ["O", 0.1336, 0.0551, 0.8101], ["N", 0.8873, 0.0893, 0.5633], ["Al", 0.2639, 0.0635, 0.5376], ["Al", 0.7168, 0.0039, 0.5975], ["N", 0.2078, 0.2999, 0.8237], ["N", 0.9026, 0.2987, 0.7219], ["Al", 0.9599, 0.9215, 0.6964], ["N", 0.8668, 0.7728, 0.3118], ["Al", 0.509, 0.5822, 0.2946], ["N", 0.0831, 0.6242, 0.5016], ["Al", 0.4775, 0.4806, 0.6139], ["N", 0.9516, 0.9055, 0.6265], ["Al", 0.6128, 0.2087, 0.6092], ["Al", 0.0839, 0.9805, 0.441], ["Al", 0.6102, 0.5499, 0.5048], ["Al", 0.4749, 0.404, 0.358], ["Al", 0.8797, 0.1333, 0.3372], ["N", 0.1757, 0.5034, 0.3208], ["Al", 0.7547, 0.8266, 0.3345], ["N", 0.0027, 0.7927, 0.45], ["O", 0.4297, 0.8677, 0.6759], ["Al", 0.2257, 0.3223, 0.6601], ["O", 0.3908, 0.3298, 0.6549], ["O", 0.5214, 0.5723, 0.4557], ["Al", 0.3609, 0.8071, 0.4173], ["O", 0.4074, 0.263, 0.755], ["Al", 0.9787, 0.1992, 0.7086], ["O", 0.6432, 0.5738, 0.6383], ["Al", 0.5154, 0.6801, 0.4041], ["N", 0.3919, 0.0332, 0.3878], ["Al", 0.0388, 0.8963, 0.3148], ["N", 0.3713, 0.8707, 0.4823], ["N", 0.483, 0.4203, 0.5504], ["O", 0.0502, 0.1877, 0.3177], ["O", 0.6956, 0.0078, 0.4764], ["N", 0.3158, 0.7349, 0.8119], ["Al", 0.2111, 0.4836, 0.3893], ["N", 0.6163, 0.2921, 0.6709], ["N", 0.0179, 0.4326, 0.5809], ["N", 0.1295, 0.7926, 0.6652], ["N", 0.4488, 0.1546, 0.5746], ["Al", 0.8327, 0.1684, 0.8585], ["Al", 0.2534, 0.5575, 0.2555], ["Al", 0.0557, 0.4418, 0.5106], ["Al", 0.1829, 0.1845, 0.3537], ["N", 0.7293, 0.808, 0.4035], ["Al", 0.789, 0.3015, 0.6781], ["N", 0.0929, 0.4672, 0.8054], ["O", 0.889, 0.2771, 0.3094], ["N", 0.2069, 0.1639, 0.5816], ["Al", 0.5657, 0.3026, 0.5308], ["Al", 0.4699, 0.7189, 0.7935], ["O", 0.7817, 0.6881, 0.5013], ["O", 0.7048, 0.0587, 0.8963], ["Al", 0.5609, 0.8857, 0.3192], ["Al", 0.9246, 0.2483, 0.5962], ["O", 0.3875, 0.8326, 0.9128], ["O", 0.3465, 0.2529, 0.3278], ["Al", 0.9184, 0.3911, 0.7784], ["N", 0.2194, 0.6881, 0.2348], ["Al", 0.1879, 0.5327, 0.6094], ["N", 0.9986, 0.9663, 0.8863], ["O", 0.9995, 0.2421, 0.8834], ["Al", 0.8804, 0.4858, 0.5911], ["Al", 0.5444, 0.9343, 0.8842], ["N", 0.1659, 0.2877, 0.7244], ["N", 0.7536, 0.1736, 0.6263], ["Al", 0.3594, 0.6895, 0.8801], ["O", 0.5167, 0.4308, 0.8387], ["Al", 0.2892, 0.8468, 0.2655], ["Al", 0.0753, 0.6565, 0.4352], ["N", 0.9691, 0.5952, 0.7581], ["Al", 0.6788, 0.4059, 0.4234], ["O", 0.1286, 0.8073, 0.8284], ["Al", 0.6986, 0.9555, 0.4152], ["N", 0.5437, 0.7779, 0.8562], ["Al", 0.1714, 0.2406, 0.4627], ["Al", 0.0226, 0.605, 0.6915], ["Al", 0.3702, 0.563, 0.4835], ["Al", 0.8948, 0.3113, 0.4242], ["N", 0.6128, 0.2398, 0.3065], ["Al", 0.0613, 0.34, 0.2939], ["Al", 0.2197, 0.1868, 0.7664], ["O", 0.66, 0.4299, 0.4853], ["Al", 0.4977, 0.7833, 0.5771], ["Al", 0.4146, 0.145, 0.4394], ["O", 0.1692, 0.5889, 0.6696], ["Al", 0.3753, 0.4454, 0.8494], ["Al", 0.6159, 0.1678, 0.8087], ["Al", 0.0462, 0.8158, 0.6084], ["O", 0.5969, 0.7533, 0.3025], ["Al", 0.8172, 0.7277, 0.4358], ["O", 0.714, 0.357, 0.5709], ["O", 0.8953, 0.5211, 0.3215], ["O", 0.6137, 0.5108, 0.313], ["O", 0.3919, 0.5374, 0.2499], ["Al", 0.1332, 0.3961, 0.8616], ["N", 0.1827, 0.7464, 0.381], ["O", 0.8356, 0.7426, 0.6955], ["O", 0.5973, 0.8765, 0.7604], ["O", 0.8392, 0.1341, 0.3985], ["O", 0.4534, 0.9054, 0.282], ["Al", 0.4822, 0.1957, 0.7139], ["O", 0.4404, 0.5384, 0.3579], ["N", 0.4721, 0.0376, 0.8448], ["O", 0.5403, 0.1627, 0.4852], ["Al", 0.8752, 0.1136, 0.4962], ["O", 0.296, 0.7211, 0.5889], ["N", 0.1937, 0.912, 0.2942], ["Al", 0.2186, 0.424, 0.7722], ["O", 0.1947, 0.3079, 0.4006], ["O", 0.763, 0.3274, 0.3959], ["O", 0.8809, 0.0688, 0.8174], ["N", 0.6477, 0.825, 0.6159], ["O", 0.0063, 0.0836, 0.4666], ["O", 0.454, 0.6589, 0.5347], ["N", 0.9162, 0.2871, 0.4874], ["O", 0.1261, 0.0161, 0.7191], ["N", 0.4092, 0.538, 0.7773], ["Al", 0.7558, 0.7613, 0.6368], ["Al", 0.8371, 0.6633, 0.7547], ["Al", 0.1238, 0.6459, 0.8003], ["Al", 0.0726, 0.578, 0.346], ["Al", 0.9754, 0.7263, 0.5152], ["N", 0.8627, 0.8113, 0.7902], ["Al", 0.7808, 0.3381, 0.3294], ["Al", 0.7914, 0.5988, 0.331], ["N", 0.1499, 0.8775, 0.5505], ["N", 0.2933, 0.5127, 0.8898], ["N", 0.0396, 0.4795, 0.4056], ["O", 0.9262, 0.657, 0.5775], ["O", 0.8844, 0.0166, 0.7188], ["Al", 0.2323, 0.922, 0.3615], ["Al", 0.2898, 0.3506, 0.5551], ["N", 0.8647, 0.4915, 0.659], ["N", 0.3345, 0.6262, 0.4274], ["Al", 0.0194, 0.0721, 0.5964], ["Al", 0.2742, 0.7653, 0.6515], ["N", 0.2151, 0.3933, 0.5027], ["O", 0.322, 0.9284, 0.7531], ["O", 0.351, 0.0814, 0.6736], ["Al", 0.3527, 0.1797, 0.6224], ["N", 0.1093, 0.0045, 0.3724], ["N", 0.2959, 0.4575, 0.6124], ["H", 0.0429, 0.3773, 0.2053], ["H", 0.1568, 0.3333, 0.2128], ["H", 0.129, 0.6556, 0.218], ["H", 0.5981, 0.2141, 0.2704], ["H", 0.4553, 0.0793, 0.8754], ["H", 0.6142, 0.7581, 0.8706], ["H", 0.0634, 0.978, 0.914], ["H", 0.9062, 0.9262, 0.9026]]}, "definitions": "The barrier for holes is the channel's valence edge less the insulator's, and that for electrons is the insulator's conduction edge less the channel's. By our own rule, the glass's valence edge passes over one filled level for every 20 anions, which in oxides usually puts it 0.2 to 0.7 eV under the highest, and with nitrogen can put it further. Its conduction edge passes over up to as many empty levels that are spread over fewer than ten atoms.", "run_times": ["r²SCAN and HSE06 on the channel in our DFT code, 2 runs (3 to 12 atoms): 24 to 45 s each on 16 vCPUs (AMD EPYC, Intel Xeon).", "melt, quench and vibrations of the glass with PET-MAD, 6 runs (132 atoms): 2,852 to 2,933 s each on 4 vCPUs (AMD EPYC).", "r²SCAN relaxation of the glass in our DFT code, 6 runs (132 atoms): 133 to 817 s each on 16 vCPUs (AMD EPYC, Intel Xeon).", "levels of the glass in our DFT code, once with HSE06 and twice with dielectric-dependent PBE0, 6 runs (132 atoms): 118 to 254 s each on 16 vCPUs (AMD EPYC, Intel Xeon).", "melt and quench of the film with PET-MAD, 16 runs (174 atoms): 2,752 to 4,100 s each on 4 vCPUs (AMD EPYC).", "relaxation of the sheet on the film with PET-MAD and D3, 16 runs (210 atoms): 309 to 1,472 s each on 4 vCPUs (AMD EPYC, Intel Xeon).", "r²SCAN+rVV10 relaxation of the stack in our DFT code, 16 runs (210 atoms): 64 to 132 s each on 16 vCPUs (AMD EPYC, Intel Xeon)."]}